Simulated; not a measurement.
{"formula": "Tl3SbS4", "space_group": "P-1", "property": "spin–orbit splittings at the band edges", "method": {"name": "r²SCAN with spin–orbit coupling", "program": "dft", "known_error": "In our tests on 11 semiconductors with no atom heavier than tellurium, r²SCAN's split-off energies were typically 5% under the measured ones (in Carrier and Wei, arXiv:cond-mat/0403409), while its gaps are usually too narrow, and its spin splittings have had only one test against measurement (Sakano et al., arXiv:1205.3005)."}, "notes": ["The bands, and so the gap, were made self-consistent with spin–orbit coupling, with no atom moved.", "The crystal has an inversion, which with time reversal keeps every level twofold, so no band's spins are split.", "Coordinates of k are in the reciprocal axes of the conventional cell.", "The remaining notes are on the crystal's structure and ground state.", "A measured crystal that otherwise matches it is reported with a distortion to a lower symmetry, which the calculated one lacks.", "The gap in r²SCAN+rVV10 is typically 20 to 30% too narrow, by our tests."], "structure": {"cell": {"a": 6.261, "b": 6.353, "c": 11.623, "alpha": 94.55, "beta": 98.6, "gamma": 103.88}, "sites": [["Tl", "2i", 0.0409, 0.0566, 0.2875], ["Tl", "2i", 0.2281, 0.7766, 0.006], ["Tl", "2i", 0.291, 0.7611, 0.4867], ["Sb", "2i", 0.442, 0.4784, 0.7567], ["S", "2i", 0.1866, 0.5456, 0.2289], ["S", "2i", 0.2444, 0.3135, 0.5683], ["S", "2i", 0.2816, 0.2978, 0.9037], ["S", "2i", 0.4433, 0.8485, 0.7732]], "relaxed_in": "r²SCAN+rVV10", "starting_structure": "a measured one from the Crystallography Open Database"}, "values": {"r²SCAN_gap_without_the_coupling_eV": 1.58, "r²SCAN_gap_with_the_coupling_eV": 1.51, "valence_top_at": "near k = (0.39, 0.37, 0.04)", "conduction_bottom_at": "near k = (0.3, 0.31, −0.35)", "valence_spin_splitting_meV": 0, "valence_spin_splitting_coefficient_α_eV_Å": 0, "conduction_spin_splitting_meV": 0, "conduction_spin_splitting_coefficient_α_eV_Å": 0}, "ground_state": {"method": "r²SCAN+rVV10", "program": "dft", "energy_above_hull_meV_per_atom": 0, "magnetic_order": "none"}, "notes_on_the_results": {"notes": ["Without the coupling, neither edge is a threefold level that lies clear of the other bands, so no split-off energy is given.", "The remaining notes are on the crystal's structure and ground state.", "The crystal's relaxation began in space group P1 with 16 atoms in the primitive cell, and ended within 0.03 Å of the higher symmetry of space group P-1."]}, "run_times": {"this_property": ["r²SCAN single point (16 atoms, 24 k-points): 23 s on 4 vCPUs (AMD EPYC).", "r²SCAN single point (16 atoms, 100 k-points): 18 s on 16 vCPUs (AMD EPYC).", "r²SCAN single point with band energies, 3 runs (16 atoms, 24 k-points): from 13 s (bands at 30 k-points) to 31 s (bands at 115 k-points) on 16 vCPUs (AMD EPYC), summing to 68 s.", "r²SCAN+SOC single point with band energies (16 atoms, 24 k-points, with a search for the band edges over many further k-points): 35 s on 16 vCPUs (AMD EPYC).", "Together these used 34 vCPU-minutes."]}}